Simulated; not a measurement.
{"material": "amorphous Zr₀.₆Tm₀.₄O₁.₅₄N₀.₁₇ on Si", "family": "amorphous insulators on silicon, germanium and other cubic channels", "design": {"channel": "Si", "host": "Zr", "guest": "Tm", "share": 0.4, "nitrogen": 0.1}, "what": "one cell of amorphous Zr₀.₆Tm₀.₄O₁.₅₄N₀.₁₇", "formula": "Tm14Zr21N6O54", "method": "Quenched from the melt with the learned potential PET-MAD, which also gave the vibrations, and relaxed with its cell in r²SCAN (our DFT code). The gap with vibrations is from one snapshot, so its difference from the gap at rest is noisy. A gap is at Γ. It passes over one filled level for every 20 anions, and up to as many empty ones that are spread over fewer than ten atoms. The optical permittivity is from r²SCAN in VASP.", "check_against_measurements": {"summary": "This method failed its check, against internal photoemission from one group on 12 channels and photoemission from seven groups on silicon. Between channels, a change in the insulator's conduction edge over the channel's valence edge was 0.68 eV off (root mean square), where 0.5 was allowed and predicting no change gives 0.70. A change of insulator was 0.69 eV off for electrons, against 0.64, and 0.87 for holes, against 0.92. Without silica, both were about twice as far off as predicting no change. Against internal photoemission, the conduction edges of insulators other than silica lay 0.5 eV too low on silicon, on average, and 0.5 eV too high on germanium. Barriers for holes were 0.7 eV too high on average, and Al₂O₃'s and HfO₂'s on silicon 0.9 to 2.3 eV too high. Nine of the alloy channels weren't compared, SiGe among them. The channel's gap, which the barrier for electrons subtracts, is unchecked, as are the density, the permittivity and the bonds.", "properties": {}}, "known_limit": "Where our DFT code holds a lanthanide's 4f shell in the core, it uses pslibrary's PAW files with an added f projector. That projector was set by agreement with VASP, so a repeat in VASP isn't wholly independent.", "caveats": ["The learned potential treated Tm as Lu. DFT has Tm with its 4f shell in the core, so the edges leave out any 4f levels.", "By our own rule, a cell is partly crystallised if its cations' strongest Bragg peak is over half a perfect crystal's. Glassy ones have 0.15 to 0.4 of it, and some lie between.", "The hybrid's gaps of these glasses can miss those of real films by about 2 eV either way. Silica's is 9.9 eV against a measured 8.9 (Afanas'ev and Stesmans, 2000)."], "quench_ps": 14.1, "partly_crystallised": false, "density_g_cm3": 6.554, "optical_permittivity_zz": 4.285, "gap_ev": {"r2scan": 3.651, "hse06": 4.561, "dielectric_dependent_pbe0": 5.172, "dielectric_dependent_pbe0_with_vibrations": 5.104}, "cations": {"Tm": {"anions_around": 6.286, "median_bond_angstrom": 2.242}, "Zr": {"anions_around": 6.19, "median_bond_angstrom": 2.133}}, "largest_force_left_ev_angstrom": 0.025, "structure_from_learned_potential": {"lattice_angstrom": [[11.035, 0.0, 0.0], [0.0, 11.035, 0.0], [0.0, 0.0, 11.035]], "sites_fractional": [["N", 0.4985, 0.7552, 0.2493], ["Zr", 0.5023, 0.9457, 0.2648], ["O", 0.1505, 0.2937, 0.2038], ["O", 0.3203, 0.6005, 0.4077], ["Zr", 0.3153, 0.2112, 0.1945], ["Zr", 0.5471, 0.8716, 0.9457], ["N", 0.7717, 0.3491, 0.8534], ["N", 0.4174, 0.1212, 0.3195], ["O", 0.9195, 0.8683, 0.9334], ["O", 0.1582, 0.1108, 0.449], ["Tm", 0.7496, 0.1582, 0.2123], ["O", 0.6727, 0.9799, 0.2107], ["Zr", 0.1679, 0.5232, 0.477], ["O", 0.5699, 0.2253, 0.7643], ["Zr", 0.6707, 0.6775, 0.1924], ["Tm", 0.3902, 0.3165, 0.6862], ["Tm", 0.5401, 0.0429, 0.707], ["O", 0.6793, 0.0357, 0.5709], ["Zr", 0.5029, 0.2784, 0.4095], ["N", 0.9952, 0.6082, 0.0782], ["Zr", 0.9243, 0.5559, 0.6661], ["Tm", 0.0792, 0.2659, 0.5666], ["O", 0.0079, 0.1477, 0.7003], ["O", 0.8302, 0.7515, 0.2492], ["O", 0.2631, 0.8836, 0.5769], ["O", 0.6515, 0.237, 0.0713], ["O", 0.0852, 0.8873, 0.7564], ["O", 0.4159, 0.1503, 0.5756], ["Zr", 0.8293, 0.1272, 0.6072], ["O", 0.3741, 0.6971, 0.6648], ["Tm", 0.1279, 0.471, 0.1212], ["O", 0.7354, 0.5524, 0.6861], ["N", 0.9356, 0.0482, 0.2297], ["O", 0.9872, 0.4394, 0.5013], ["O", 0.5244, 0.3776, 0.5602], ["O", 0.2432, 0.3731, 0.5519], ["O", 0.8966, 0.2921, 0.2183], ["O", 0.5909, 0.7157, 0.537], ["Zr", 0.285, 0.0747, 0.9399], ["Zr", 0.1139, 0.3132, 0.861], ["Tm", 0.8622, 0.485, 0.9712], ["Tm", 0.0489, 0.8172, 0.578], ["O", 0.2996, 0.9026, 0.3127], ["O", 0.2012, 0.674, 0.8601], ["O", 0.2518, 0.6738, 0.1455], ["Zr", 0.3259, 0.0306, 0.467], ["O", 0.775, 0.3031, 0.5847], ["Zr", 0.6625, 0.3842, 0.7088], ["Zr", 0.0483, 0.7319, 0.946], ["O", 0.5958, 0.036, 0.903], ["O", 0.2114, 0.8935, 0.9545], ["O", 0.3791, 0.1994, 0.03], ["O", 0.4433, 0.7345, 0.8836], ["O", 0.931, 0.1875, 0.4544], ["O", 0.4093, 0.3658, 0.27], ["Zr", 0.2793, 0.8179, 0.7691], ["Tm", 0.8419, 0.3507, 0.3963], ["O", 0.9414, 0.612, 0.838], ["O", 0.3807, 0.9723, 0.8096], ["O", 0.4466, 0.5177, 0.0775], ["Tm", 0.4111, 0.7573, 0.4842], ["O", 0.0415, 0.3992, 0.7257], ["O", 0.8823, 0.722, 0.5981], ["O", 0.4188, 0.9364, 0.0792], ["O", 0.0042, 0.3497, 0.0093], ["Tm", 0.8427, 0.9127, 0.1073], ["Zr", 0.0181, 0.1815, 0.1228], ["O", 0.1031, 0.633, 0.6005], ["O", 0.0563, 0.8356, 0.1284], ["O", 0.2014, 0.0659, 0.1341], ["O", 0.4847, 0.4752, 0.7832], ["O", 0.5856, 0.542, 0.2844], ["Zr", 0.0091, 0.0166, 0.3884], ["O", 0.8078, 0.0639, 0.7809], ["Zr", 0.404, 0.5968, 0.2406], ["O", 0.2206, 0.4298, 0.9496], ["Zr", 0.2474, 0.8654, 0.1419], ["O", 0.263, 0.2144, 0.8021], ["O", 0.093, 0.1319, 0.9397], ["O", 0.6209, 0.8464, 0.7495], ["O", 0.6795, 0.7954, 0.0429], ["Zr", 0.976, 0.0199, 0.842], ["Tm", 0.3605, 0.5584, 0.9128], ["Zr", 0.0077, 0.7018, 0.2437], ["Tm", 0.726, 0.8418, 0.5796], ["O", 0.0547, 0.8325, 0.3813], ["Tm", 0.5859, 0.3988, 0.152], ["O", 0.9064, 0.961, 0.5353], ["O", 0.8617, 0.1033, 0.0109], ["O", 0.4908, 0.9311, 0.4534], ["O", 0.0925, 0.5491, 0.3079], ["Tm", 0.556, 0.6598, 0.7171], ["O", 0.7174, 0.5326, 0.0876], ["Zr", 0.7138, 0.1845, 0.9103], ["N", 0.662, 0.2869, 0.3296]]}, "structure_after_r2scan": {"lattice_angstrom": [[10.51, 0.32, 0.2], [0.32, 11.414, -0.052], [0.2, -0.052, 11.057]], "sites_fractional": [["N", 0.4927, 0.7575, 0.2505], ["Zr", 0.4918, 0.9395, 0.2559], ["O", 0.1215, 0.2962, 0.2153], ["O", 0.33, 0.6131, 0.4227], ["Zr", 0.2839, 0.1908, 0.2434], ["Zr", 0.5582, 0.8705, 0.942], ["N", 0.7831, 0.3383, 0.8634], ["N", 0.4486, 0.123, 0.3331], ["O", 0.9116, 0.8726, 0.9155], ["O", 0.1887, 0.1324, 0.4255], ["Tm", 0.7045, 0.1549, 0.2373], ["O", 0.6571, 0.9809, 0.1839], ["Zr", 0.1859, 0.507, 0.4609], ["O", 0.5699, 0.233, 0.7846], ["Zr", 0.6667, 0.6654, 0.1896], ["Tm", 0.3901, 0.3316, 0.7199], ["Tm", 0.5548, 0.0539, 0.7195], ["O", 0.6904, 0.0404, 0.5705], ["Zr", 0.4786, 0.2858, 0.4332], ["N", 0.0122, 0.5927, 0.0697], ["Zr", 0.9399, 0.5604, 0.658], ["Tm", 0.0875, 0.2678, 0.5547], ["O", 0.0292, 0.1544, 0.7014], ["O", 0.8306, 0.7031, 0.2665], ["O", 0.2749, 0.8857, 0.5694], ["O", 0.6317, 0.2363, 0.0816], ["O", 0.0929, 0.8861, 0.739], ["O", 0.421, 0.1506, 0.592], ["Zr", 0.8487, 0.1203, 0.6022], ["O", 0.3872, 0.7036, 0.6745], ["Tm", 0.1617, 0.4438, 0.1064], ["O", 0.7495, 0.5364, 0.6756], ["N", 0.9003, 0.0516, 0.2394], ["O", 0.997, 0.4405, 0.4814], ["O", 0.5293, 0.37, 0.5855], ["O", 0.2633, 0.3656, 0.5483], ["O", 0.8591, 0.2887, 0.2109], ["O", 0.6161, 0.7116, 0.5434], ["Zr", 0.2969, 0.0786, 0.9395], ["Zr", 0.1067, 0.298, 0.8448], ["Tm", 0.861, 0.4783, 0.9739], ["Tm", 0.0681, 0.8135, 0.5549], ["O", 0.2945, 0.9376, 0.3036], ["O", 0.2017, 0.6912, 0.8657], ["O", 0.2386, 0.7183, 0.152], ["Zr", 0.3486, 0.0341, 0.4815], ["O", 0.7883, 0.2923, 0.5865], ["Zr", 0.6753, 0.3799, 0.7165], ["Zr", 0.0271, 0.7213, 0.9384], ["O", 0.5931, 0.0382, 0.9149], ["O", 0.1947, 0.9261, 0.9517], ["O", 0.3368, 0.1924, 0.0688], ["O", 0.458, 0.7326, 0.8949], ["O", 0.9457, 0.1868, 0.4436], ["O", 0.3652, 0.3524, 0.2943], ["Zr", 0.282, 0.8287, 0.7696], ["Tm", 0.8352, 0.348, 0.3965], ["O", 0.9292, 0.6067, 0.8369], ["O", 0.3926, 0.9657, 0.8061], ["O", 0.3721, 0.5032, 0.0934], ["Tm", 0.4321, 0.755, 0.4902], ["O", 0.0397, 0.3979, 0.712], ["O", 0.8934, 0.7303, 0.6025], ["O", 0.4045, 0.9392, 0.0718], ["O", 0.0187, 0.3487, 0.0051], ["Tm", 0.8371, 0.9224, 0.098], ["Zr", 0.9933, 0.1859, 0.1245], ["O", 0.1156, 0.6231, 0.5817], ["O", 0.0255, 0.8281, 0.1116], ["O", 0.1415, 0.0662, 0.1831], ["O", 0.5047, 0.4863, 0.795], ["O", 0.5535, 0.544, 0.2738], ["Zr", 0.0287, 0.0211, 0.3589], ["O", 0.8148, 0.0689, 0.7773], ["Zr", 0.3728, 0.6198, 0.2448], ["O", 0.2409, 0.4175, 0.8853], ["Zr", 0.2206, 0.8901, 0.1397], ["O", 0.2774, 0.1981, 0.8042], ["O", 0.0964, 0.1351, 0.9432], ["O", 0.6336, 0.8502, 0.7504], ["O", 0.6885, 0.7851, 0.0441], ["Zr", 0.9897, 0.0164, 0.8436], ["Tm", 0.3585, 0.5687, 0.9108], ["Zr", 0.0228, 0.6903, 0.2297], ["Tm", 0.7346, 0.8488, 0.5681], ["O", 0.0666, 0.8329, 0.3535], ["Tm", 0.5494, 0.3954, 0.1622], ["O", 0.9364, 0.9656, 0.5235], ["O", 0.8657, 0.0948, 0.006], ["O", 0.5088, 0.9205, 0.4477], ["O", 0.1456, 0.5476, 0.2832], ["Tm", 0.5799, 0.6627, 0.725], ["O", 0.6904, 0.5221, 0.0776], ["Zr", 0.7102, 0.1866, 0.9215], ["N", 0.6382, 0.311, 0.3424]]}, "run_times": ["r²SCAN and HSE06 on the channel's crystal in our DFT code (8 atoms): 26 s on 16 vCPUs (Intel Xeon).", "melt, quench and vibrations of the glass with PET-MAD, 6 runs (95 atoms): 1,301 to 2,140 s each on 4 vCPUs (AMD EPYC, Intel Xeon).", "r²SCAN relaxation of the glass in our DFT code, 6 runs (95 atoms): 173 to 397 s each on 16 vCPUs (AMD EPYC, Intel Xeon).", "levels of the glass in our DFT code, once with HSE06 and twice with dielectric-dependent PBE0, 6 runs (95 atoms): 188 to 353 s each on 16 vCPUs (AMD EPYC, Intel Xeon).", "melt and quench of the insulator on the channel with PET-MAD, 10 runs (212 atoms): 607 to 1,398 s each on 16 vCPUs (AMD EPYC, Intel Xeon).", "r²SCAN relaxation of the stack in our DFT code, 10 runs (212 atoms): 144 to 315 s each on 16 vCPUs (AMD EPYC, Intel Xeon)."]}